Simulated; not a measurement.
{"material": "amorphous SiO₂/largely crystalline HfO₂ with an oxide layer of 75% Nb and 25% Zr", "family": "dipole layers between amorphous silica and largely crystalline hafnia", "design": {"dopant": "Nb", "codopant": "Zr", "share": 25}, "added_cations_1e14_per_cm2": {"Nb": 5.44, "Zr": 1.81}, "method": "Learned potentials made this structure. NEP89 quenched the two films, and PET-MAD relaxed them, and then, with every mass set to 25 u, melted the middle of the stack at 5000 K, held it at 3200 K for 4.5 ps, cooled it to 1400 K in 9 ps and then to 100 K, and relaxed it. r²SCAN at 500 eV (PAW, Γ point, dipole correction) then relaxed it for up to 12 steps, towards 0.12 eV/Å. Atoms tagged 0 stayed where the potentials put them, and those tagged 2 moved as one body. The undoped stacks' and crystalline oxides' values were calculated beforehand in the DFT code, with the same PAW files. A threshold shift is the vacuum step of a blank, which is the same stack with a layer of HfO₂, less this stack's.", "check_against_measurements": "This method missed its check: for six elements, differences between mean shifts were 0.32 V off, where 0.25 was allowed and predicting no change gives 0.44. That supports a large change's direction, and not its size. The other quantities are unchecked. No measured shift was compared for Nb. No measured shift was compared for Zr.", "limits": "There is no silicon channel, gate metal or fixed charge, and the layer was put at the interface by hand. The potentials have no explicit long-range electrostatics. PET-MAD's energies favour large dipoles more than r²SCAN's do, so it probably exaggerates differences between layers. The slab's free faces can set its gap. The melt's height is fixed by an assumed volume for each oxide, which the added thickness mostly repeats.", "note": "This is one small glass. Its step scatters from glass to glass by 0.6 to 1.2 V, depending on the layer, so only the mean of many is a prediction. A state's shares are as the DFT code divides it among the atoms, and another division would give other shares.", "zero_of_the_shifts": "The blank only adds HfO₂ to HfO₂, which should shift nothing, yet its vacuum step lies 0.26 ± 0.05 V from that of the stack with no layer, for an unknown cause. So the zero of these shifts is unsure by about that much, and those from the blank were mostly more negative than the measured ones. This layer's mean shift is negative from the blank and positive from the stack with no layer, so the calculation doesn't show which way it moves a threshold.", "threshold_shift_of_all_cells_V": {"mean": -0.156, "standard_error": 0.06, "cells": 126, "mean_from_the_stack_with_no_layer": 0.112}, "r2SCAN": {"vacuum_step_hafnia_less_silica_eV": -0.81, "slab_gap_eV": 2.93, "highest_filled_state_shares": {"Si": 0.0, "O": 0.96, "Hf": 0.04, "Nb": 0.01, "Zr": 0.0}, "lowest_empty_state_shares": {"Si": 0.0, "O": 0.29, "Hf": 0.05, "Nb": 0.66, "Zr": 0.0}, "threshold_shift_V": -0.663, "largest_force_left_eV_per_angstrom": 0.104, "dopants": {"Nb": {"effective_coordination_number": 4.89, "oxygen_bond_angstrom": 1.939, "share_of_its_oxygens_on_Si": 0.04, "share_of_its_oxygens_on_Hf": 0.77}, "Zr": {"effective_coordination_number": 4.24, "oxygen_bond_angstrom": 1.999, "share_of_its_oxygens_on_Si": 0.67, "share_of_its_oxygens_on_Hf": 0.11}}, "Si_O_Si_bridges": 43, "oxygens_on_one_Si": 9, "O_O_bonds": 0}, "structure_from_the_learned_potentials": {"cell_angstrom": [10.5, 10.5, 30.0], "elements": "Si Si O O O O O Si O O Si O O O Si O O O Si O O Si Si O O O O Si O O O O Si O Si O Si O Si O O O O O Si O Si Si Si O O Si Si O O O O O O Si O O O O O Si O Si Si O Si O O O O Hf O Hf Hf Hf O O O O O O Hf Hf Hf O O O Hf Hf Hf O O O O O Hf O O O O Hf Hf O O Hf O Hf O O O Hf Hf O O O Hf Hf O O Hf O Hf Hf O Hf O Hf O O O O O O O O O O O O O O Nb Zr Nb O O Nb O O O Nb O O Nb O O O Nb Zr O O O O O O O", "tags": "000111010100000011001001000110110001111011011111100000000101101100010110222122122112112112122112112122221111222212121212121111222122111111112222111111111111111111111111111", "positions_angstrom": [[7.484, 8.54, 6.426], [7.099, 0.85, 6.415], [1.597, 6.34, 6.084], [4.787, 8.743, 12.165], [4.834, 4.143, 12.142], [8.314, 1.39, 11.518], [4.735, 9.194, 9.093], [3.189, 8.925, 12.012], [6.748, 2.186, 5.549], [9.381, 7.48, 18.606], [2.865, 2.581, 6.551], [6.34, 3.605, 7.659], [8.898, 7.745, 6.473], [1.711, 3.65, 6.115], [1.023, 4.974, 6.726], [5.766, 0.5, 7.315], [2.334, 5.102, 12.397], [6.391, 6.17, 12.243], [5.43, 6.338, 6.19], [4.28, 2.982, 5.911], [7.305, 3.706, 12.325], [6.027, 9.98, 8.565], [9.657, 0.68, 8.245], [9.778, 3.396, 11.49], [5.428, 6.012, 7.805], [2.886, 7.628, 8.041], [1.308, 4.886, 8.328], [3.309, 4.013, 11.687], [0.72, 6.635, 11.024], [9.919, 5.189, 6.534], [6.686, 0.297, 9.782], [0.375, 6.325, 13.716], [6.574, 5.019, 8.442], [10.076, 2.051, 9.04], [5.82, 3.424, 6.118], [1.428, 3.226, 10.199], [8.572, 2.748, 12.369], [1.293, 1.522, 14.098], [1.447, 6.451, 12.507], [6.456, 7.503, 5.76], [0.682, 1.177, 11.497], [8.549, 7.032, 10.661], [7.07, 8.876, 7.974], [2.385, 7.736, 12.78], [6.246, 4.711, 11.632], [6.454, 4.741, 10.013], [0.372, 6.072, 15.345], [1.914, 1.28, 12.596], [8.062, 0.07, 10.616], [3.097, 2.569, 8.151], [2.08, 8.963, 5.955], [1.762, 10.338, 6.785], [2.645, 7.499, 6.436], [8.332, 1.097, 7.435], [2.472, 10.2, 8.229], [7.482, 9.965, 5.615], [10.321, 6.966, 8.485], [2.649, 8.765, 10.467], [4.007, 6.961, 5.747], [9.959, 6.905, 10.092], [2.705, 10.38, 12.525], [2.395, 1.121, 6.031], [9.25, 10.22, 9.508], [3.48, 4.403, 10.067], [0.201, 0.15, 7.115], [9.241, 6.435, 7.363], [7.943, 5.784, 8.055], [0.142, 2.38, 10.544], [3.154, 8.936, 8.963], [7.885, 9.379, 11.624], [2.366, 3.805, 9.062], [5.884, 4.93, 5.462], [5.638, 4.148, 22.521], [5.64, 7.648, 22.515], [8.165, 0.654, 22.715], [0.019, 7.446, 20.442], [8.162, 7.652, 22.712], [4.381, 0.648, 24.098], [5.721, 0.72, 20.362], [9.631, 4.15, 24.11], [2.911, 7.645, 22.706], [6.477, 6.136, 16.722], [1.856, 4.296, 18.84], [0.39, 0.661, 22.517], [1.582, 5.886, 20.818], [9.538, 5.796, 20.731], [4.382, 4.146, 24.104], [8.248, 2.601, 18.483], [0.238, 8.414, 17.067], [5.671, 2.4, 24.478], [1.771, 0.738, 19.34], [0.387, 4.148, 22.527], [9.631, 7.651, 24.099], [5.617, 4.272, 17.088], [0.188, 4.185, 20.328], [3.232, 2.394, 24.533], [1.542, 9.271, 20.777], [9.348, 9.2, 20.675], [0.423, 9.402, 24.461], [7.507, 0.699, 19.127], [1.799, 9.398, 22.994], [0.389, 7.647, 22.517], [2.915, 0.651, 22.708], [3.232, 9.396, 24.519], [9.518, 4.344, 18.546], [10.494, 0.371, 20.28], [5.601, 4.12, 20.412], [6.581, 5.891, 20.974], [8.481, 5.906, 24.532], [9.634, 0.652, 24.102], [5.642, 0.658, 22.519], [1.795, 2.398, 23.007], [7.945, 4.228, 16.366], [5.67, 9.399, 24.466], [4.162, 5.828, 20.257], [7.047, 5.9, 23.004], [2.945, 2.423, 19.379], [8.162, 4.151, 22.724], [7.352, 8.432, 14.208], [3.232, 5.901, 24.53], [5.526, 7.584, 20.466], [7.05, 9.402, 23.002], [1.634, 2.719, 20.894], [5.746, 3.524, 15.168], [8.083, 9.242, 18.875], [6.842, 2.496, 20.792], [4.38, 7.645, 24.094], [1.795, 5.895, 23.006], [8.484, 9.401, 24.53], [8.356, 5.838, 17.783], [0.421, 5.903, 24.478], [7.047, 2.402, 23.009], [10.09, 9.999, 18.477], [0.617, 9.695, 15.563], [8.542, 9.112, 16.689], [9.683, 2.235, 19.987], [6.932, 4.379, 18.755], [4.095, 7.96, 18.858], [2.294, 9.417, 17.521], [6.731, 9.314, 20.694], [8.483, 2.4, 24.538], [5.671, 5.899, 24.47], [0.423, 2.398, 24.481], [2.911, 4.147, 22.721], [4.179, 0.657, 18.924], [6.215, 9.356, 17.574], [2.19, 0.176, 16.023], [0.2, 2.565, 15.519], [2.751, 5.96, 18.978], [3.715, 0.097, 15.213], [4.449, 3.646, 18.612], [2.959, 9.649, 19.424], [1.445, 7.361, 18.815], [9.138, 2.007, 16.713], [5.242, 8.291, 15.632], [6.987, 9.469, 15.704], [6.795, 7.356, 18.823], [1.708, 1.924, 16.726], [7.338, 2.636, 15.462], [4.029, 5.892, 17.416], [8.893, 2.579, 13.987], [6.525, 2.329, 17.242], [5.297, 7.547, 17.277], [6.652, 8.077, 12.392], [7.006, 0.718, 15.08], [4.255, 9.466, 20.786], [1.427, 7.016, 16.107], [0.538, 4.46, 15.504], [9.528, 6.57, 16.193], [4.338, 2.396, 20.787], [2.884, 2.522, 12.196]]}, "structure_after_r2SCAN": {"cell_angstrom": [10.5, 10.5, 30.0], "elements": "Si Si O O O O O Si O O Si O O O Si O O O Si O O Si Si O O O O Si O O O O Si O Si O Si O Si O O O O O Si O Si Si Si O O Si Si O O O O O O Si O O O O O Si O Si Si O Si O O O O Hf O Hf Hf Hf O O O O O O Hf Hf Hf O O O Hf Hf Hf O O O O O Hf O O O O Hf Hf O O Hf O Hf O O O Hf Hf O O O Hf Hf O O Hf O Hf Hf O Hf O Hf O O O O O O O O O O O O O O Nb Zr Nb O O Nb O O O Nb O O Nb O O O Nb Zr O O O O O O O", "tags": "000111010100000011001001000110110001111011011111100000000101101100010110222122122112112112122112112122221111222212121212121111222122111111112222111111111111111111111111111", "positions_angstrom": [[7.484, 8.54, 6.426], [7.099, 0.85, 6.415], [1.597, 6.34, 6.084], [4.858, 8.491, 12.027], [4.893, 3.98, 12.078], [8.479, 1.155, 11.519], [4.735, 9.194, 9.093], [3.27, 8.785, 11.958], [6.748, 2.186, 5.549], [9.422, 7.239, 18.298], [2.865, 2.581, 6.551], [6.34, 3.605, 7.659], [8.898, 7.745, 6.473], [1.711, 3.65, 6.115], [1.023, 4.974, 6.726], [5.766, 0.5, 7.315], [2.435, 5.011, 12.355], [6.561, 5.884, 12.369], [5.43, 6.338, 6.19], [4.28, 2.982, 5.911], [7.325, 3.39, 12.218], [6.027, 9.98, 8.565], [9.657, 0.68, 8.245], [9.848, 3.257, 11.498], [5.428, 6.012, 7.805], [2.886, 7.628, 8.041], [1.308, 4.886, 8.328], [3.37, 3.909, 11.629], [0.826, 6.548, 10.929], [9.919, 5.189, 6.534], [6.725, 0.307, 9.756], [0.37, 6.148, 13.517], [6.574, 5.019, 8.442], [10.076, 2.051, 9.04], [5.82, 3.424, 6.118], [1.452, 3.234, 10.192], [8.659, 2.538, 12.322], [1.367, 1.319, 13.987], [1.527, 6.342, 12.417], [6.456, 7.503, 5.76], [0.822, 1.05, 11.359], [8.607, 6.804, 10.695], [7.07, 8.876, 7.974], [2.428, 7.637, 12.746], [6.327, 4.507, 11.621], [6.495, 4.707, 10.008], [0.396, 5.838, 15.124], [2.018, 1.141, 12.494], [8.1, -0.06, 10.542], [3.097, 2.569, 8.151], [2.08, 8.963, 5.955], [1.762, 10.338, 6.785], [2.645, 7.499, 6.436], [8.332, 1.097, 7.435], [2.472, 10.2, 8.229], [7.482, 9.965, 5.615], [10.321, 6.966, 8.485], [2.644, 8.695, 10.445], [4.007, 6.961, 5.747], [10.01, 6.796, 10.088], [2.862, 10.272, 12.45], [2.395, 1.121, 6.031], [9.292, 10.144, 9.434], [3.527, 4.376, 10.028], [0.201, 0.15, 7.115], [9.241, 6.435, 7.363], [7.943, 5.784, 8.055], [0.223, 2.302, 10.518], [3.154, 8.936, 8.963], [7.89, 9.154, 11.396], [2.381, 3.81, 9.048], [5.884, 4.93, 5.462], [5.744, 3.914, 22.128], [5.747, 7.414, 22.122], [8.272, 0.421, 22.322], [0.094, 7.222, 20.084], [8.269, 7.419, 22.319], [4.488, 0.414, 23.705], [5.761, 0.473, 19.96], [9.738, 3.916, 23.717], [3.018, 7.411, 22.312], [6.504, 5.962, 16.304], [1.852, 4.102, 18.428], [0.497, 0.427, 22.124], [1.68, 5.656, 20.434], [9.639, 5.573, 20.426], [4.489, 3.912, 23.711], [8.209, 2.414, 18.347], [0.286, 8.222, 16.738], [5.778, 2.166, 24.085], [1.843, 0.497, 19.038], [0.494, 3.914, 22.134], [9.738, 7.417, 23.706], [5.6, 4.13, 16.718], [0.262, 3.965, 19.966], [3.338, 2.16, 24.14], [1.627, 9.017, 20.419], [9.42, 8.981, 20.35], [0.53, 9.169, 24.068], [7.583, 0.438, 18.81], [1.906, 9.165, 22.601], [0.496, 7.413, 22.124], [3.022, 0.417, 22.315], [3.339, 9.162, 24.126], [9.491, 4.13, 18.259], [10.565, 0.14, 19.944], [5.622, 3.926, 20.026], [6.652, 5.666, 20.584], [8.588, 5.672, 24.139], [9.741, 0.418, 23.709], [5.749, 0.424, 22.126], [1.902, 2.164, 22.614], [7.979, 4.058, 16.015], [5.777, 9.165, 24.073], [4.223, 5.612, 19.87], [7.154, 5.667, 22.611], [2.993, 2.192, 18.962], [8.269, 3.918, 22.331], [7.478, 8.243, 13.975], [3.339, 5.667, 24.137], [5.585, 7.344, 20.085], [7.156, 9.169, 22.609], [1.748, 2.522, 20.499], [5.732, 3.244, 14.901], [8.154, 8.992, 18.566], [6.945, 2.32, 20.307], [4.487, 7.412, 23.701], [1.902, 5.662, 22.613], [8.591, 9.168, 24.137], [8.353, 5.633, 17.45], [0.528, 5.669, 24.085], [7.154, 2.168, 22.616], [10.193, 9.746, 18.154], [0.692, 9.467, 15.239], [8.61, 8.914, 16.401], [9.763, 2.015, 19.705], [6.909, 4.243, 18.379], [4.142, 7.732, 18.49], [2.363, 9.218, 17.171], [6.81, 9.049, 20.32], [8.59, 2.167, 24.145], [5.778, 5.666, 24.077], [0.53, 2.164, 24.088], [3.018, 3.913, 22.328], [4.231, 0.412, 18.528], [6.253, 9.161, 17.256], [2.245, 0.016, 15.709], [0.205, 2.354, 15.426], [2.791, 5.737, 18.591], [3.824, -0.004, 15.013], [4.427, 3.49, 18.235], [3.014, 9.414, 19.056], [1.52, 7.164, 18.48], [9.134, 1.796, 16.559], [5.277, 8.158, 15.28], [7.053, 9.304, 15.434], [6.831, 7.119, 18.42], [1.769, 1.701, 16.583], [7.357, 2.415, 15.275], [4.069, 5.699, 17.006], [9.008, 2.366, 13.906], [6.552, 2.148, 17.017], [5.33, 7.35, 16.895], [6.749, 7.805, 12.215], [7.089, 0.522, 14.764], [4.348, 9.255, 20.405], [1.484, 6.745, 15.878], [0.57, 4.236, 15.294], [9.547, 6.375, 15.897], [4.431, 2.148, 20.362], [2.942, 2.417, 12.12]]}, "run_times": ["melt and quench of 2 cells with the learned potential PET-MAD, 64 runs (171 atoms): 4,089 to 6,558 s each on 4 vCPUs (AMD EPYC).", "r²SCAN relaxation, 128 runs (171 atoms): 105 to 1,025 s each on 16 vCPUs (AMD EPYC, Intel Xeon).", "HSE06 single point, 4 runs (171 atoms): 503 to 756 s each on 16 vCPUs (AMD EPYC)."]}